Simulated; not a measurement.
{"material": "amorphous Nb₀.₈Ba₀.₂O₁.₆N₀.₄ on 4H-SiC", "family": "amorphous insulators on GaN and silicon carbide", "design": {"channel": "4H-SiC", "host": "Nb", "guest": "Ba", "share": 0.2, "nitrogen": 0.2}, "what": "one cell of amorphous Nb₀.₈Ba₀.₂O₁.₆N₀.₄", "formula": "Ba7Nb28N14O56", "method": "Quenched from the melt with the learned potential PET-MAD, which also gave the vibrations, and relaxed with its cell in r²SCAN (our DFT code). The gap with vibrations is from one snapshot, so its difference from the gap at rest is noisy. A gap is at Γ. It passes over one filled level for every 20 anions, and up to as many empty ones that are spread over fewer than ten atoms. The optical permittivity is from r²SCAN in VASP.", "check_against_measurements": {"summary": "Barriers for holes were compared with 18 photoemission values from three groups, mostly of simple oxides on GaN. A change of insulator within one group's values was 0.63 eV off, against 1.03 eV for predicting no change, but among the metal oxides alone it was hardly better than predicting no change. Barriers for electrons failed the same check (1.6 eV off, no better than no change), and oxynitrides, the interface's own dipole and the other properties are unchecked.", "properties": {"barrier for holes": {"bar": "missed, with an error in a change of 0.63 eV, where 0.5 was allowed and predicting no change gives 1.03", "least_change_taken_as_resolved": "0.65 eV"}}, "failed": {"barrier for electrons": "an error in a change of 1.63 eV, against a bar of 0.50 and 1.60 for predicting no change"}}, "known_limit": "Against 12 measured cases on GaN and SiC, ten of this method's conduction edges were within about 0.8 eV, as often high as low. MgO's was about 3 eV too low, and that of an oxide of Al and Ti 1.5 eV too high. So a change in the barrier for electrons between insulators was no better than predicting none.", "caveats": ["By our own rule, a cell is partly crystallised if its cations' strongest Bragg peak is over half a perfect crystal's. Glassy ones have 0.15 to 0.4 of it, and some lie between.", "The hybrid's gaps of these glasses can miss those of real films by about 2 eV either way. Silica's is 9.9 eV against a measured 8.9 (Afanas'ev and Stesmans, 2000), and MgO's barriers on GaN are 2.3 eV for holes and 0.1 for electrons, against a measured 1.2 and 2.8 (Supardan and colleagues, 2019)."], "quench_ps": 13.8, "partly_crystallised": false, "gap_ev": {"r2scan": 2.963, "hse06": 3.805, "dielectric_dependent_pbe0": 4.382, "dielectric_dependent_pbe0_with_vibrations": 4.108}, "cations": {"Ba": {"anions_around": 6.571, "median_bond_angstrom": 2.776}, "Nb": {"anions_around": 5.179, "median_bond_angstrom": 1.959}}, "largest_force_left_ev_angstrom": 0.038, "structure_from_learned_potential": {"lattice_angstrom": [[12.136, 0.0, 0.0], [0.0, 12.136, 0.0], [0.0, 0.0, 12.136]], "sites_fractional": [["Nb", 0.8071, 0.3703, 0.0014], ["N", 0.9804, 0.1537, 0.5368], ["Nb", 0.2913, 0.6291, 0.3728], ["Nb", 0.2711, 0.1173, 0.7748], ["Ba", 0.1833, 0.8351, 0.1585], ["O", 0.3239, 0.5804, 0.213], ["O", 0.1009, 0.5644, 0.8597], ["Nb", 0.8972, 0.4536, 0.2995], ["Nb", 0.8117, 0.6641, 0.9287], ["O", 0.3461, 0.2254, 0.6854], ["Nb", 0.8924, 0.9823, 0.2558], ["O", 0.8468, 0.1006, 0.3463], ["N", 0.8927, 0.6642, 0.7906], ["O", 0.0374, 0.0453, 0.2802], ["O", 0.2618, 0.9955, 0.3635], ["O", 0.3871, 0.0465, 0.8369], ["O", 0.3538, 0.1756, 0.2571], ["Nb", 0.9862, 0.1759, 0.3825], ["N", 0.2181, 0.5039, 0.435], ["N", 0.1918, 0.1963, 0.8939], ["O", 0.1057, 0.6526, 0.0498], ["Nb", 0.1549, 0.3473, 0.8908], ["O", 0.911, 0.9115, 0.7602], ["Ba", 0.3253, 0.2934, 0.4702], ["Ba", 0.4069, 0.1263, 0.0404], ["O", 0.8424, 0.0089, 0.1216], ["Nb", 0.4347, 0.0015, 0.3731], ["O", 0.7523, 0.0617, 0.8733], ["O", 0.8994, 0.5035, 0.9427], ["O", 0.8347, 0.7521, 0.5819], ["O", 0.4747, 0.7561, 0.1013], ["N", 0.477, 0.3119, 0.9098], ["O", 0.879, 0.6607, 0.0793], ["O", 0.7891, 0.9875, 0.5654], ["Ba", 0.4839, 0.7159, 0.8581], ["N", 0.7176, 0.3825, 0.8602], ["O", 0.2817, 0.4111, 0.8211], ["Nb", 0.2198, 0.1071, 0.2635], ["Ba", 0.5701, 0.0586, 0.6634], ["O", 0.6148, 0.8654, 0.5554], ["O", 0.1923, 0.7359, 0.3498], ["O", 0.1944, 0.0246, 0.6883], ["Nb", 0.1393, 0.7262, 0.8976], ["Nb", 0.6541, 0.5613, 0.3644], ["O", 0.5751, 0.2853, 0.6911], ["Nb", 0.4967, 0.7527, 0.4884], ["O", 0.7833, 0.8169, 0.9468], ["N", 0.5147, 0.6807, 0.6326], ["Nb", 0.7135, 0.3534, 0.707], ["O", 0.5799, 0.9543, 0.3141], ["O", 0.8748, 0.243, 0.9971], ["O", 0.0283, 0.5327, 0.2236], ["O", 0.9784, 0.1346, 0.7445], ["Nb", 0.4169, 0.3571, 0.7651], ["Nb", 0.7525, 0.8443, 0.4963], ["O", 0.101, 0.4043, 0.0327], ["O", 0.6631, 0.3762, 0.0636], ["N", 0.5865, 0.9822, 0.0571], ["O", 0.8706, 0.4395, 0.1383], ["O", 0.6563, 0.7108, 0.4292], ["Nb", 0.082, 0.493, 0.5127], ["O", 0.2836, 0.7408, 0.9178], ["O", 0.5949, 0.5508, 0.224], ["O", 0.958, 0.8324, 0.2116], ["Nb", 0.9616, 0.7875, 0.6887], ["Nb", 0.5303, 0.5286, 0.6275], ["N", 0.04, 0.3526, 0.791], ["O", 0.1997, 0.0607, 0.1215], ["O", 0.5925, 0.902, 0.8242], ["O", 0.4804, 0.5362, 0.0328], ["O", 0.811, 0.6267, 0.3], ["Nb", 0.9319, 0.021, 0.6241], ["N", 0.9404, 0.3146, 0.3333], ["Nb", 0.8291, 0.7428, 0.2059], ["Ba", 0.9799, 0.0545, 0.9459], ["O", 0.3454, 0.6869, 0.509], ["Nb", 0.983, 0.5262, 0.7601], ["N", 0.0023, 0.898, 0.5681], ["Nb", 0.0171, 0.5299, 0.0735], ["O", 0.1441, 0.2138, 0.3541], ["O", 0.7486, 0.4414, 0.367], ["O", 0.4641, 0.1192, 0.4612], ["Nb", 0.5477, 0.8912, 0.171], ["O", 0.4032, 0.4327, 0.615], ["O", 0.6824, 0.4849, 0.6258], ["Nb", 0.5712, 0.4294, 0.9381], ["O", 0.807, 0.869, 0.3461], ["O", 0.8024, 0.2324, 0.6581], ["O", 0.0739, 0.3476, 0.5672], ["N", 0.0489, 0.5892, 0.6346], ["O", 0.1086, 0.7752, 0.7438], ["O", 0.8812, 0.4184, 0.6824], ["N", 0.4244, 0.8928, 0.4817], ["Ba", 0.2161, 0.8638, 0.5446], ["O", 0.4573, 0.691, 0.3323], ["O", 0.5423, 0.5141, 0.4563], ["Nb", 0.4638, 0.6162, 0.1636], ["O", 0.6765, 0.6052, 0.925], ["O", 0.6902, 0.7925, 0.172], ["N", 0.5143, 0.4909, 0.7897], ["Nb", 0.6863, 0.946, 0.9318], ["O", 0.9614, 0.5267, 0.4267], ["O", 0.0809, 0.8494, 0.9609], ["Nb", 0.9618, 0.2707, 0.6654], ["O", 0.404, 0.9466, 0.2032]]}, "structure_after_r2scan": {"lattice_angstrom": [[12.405, -0.087, 0.368], [-0.087, 11.818, -0.077], [0.368, -0.077, 12.31]], "sites_fractional": [["Nb", 0.7961, 0.3695, 0.9967], ["N", 0.9863, 0.1538, 0.5415], ["Nb", 0.2893, 0.6508, 0.3693], ["Nb", 0.2675, 0.0943, 0.8139], ["Ba", 0.1842, 0.83, 0.1327], ["O", 0.3284, 0.5943, 0.2126], ["O", 0.1059, 0.5614, 0.8321], ["Nb", 0.8884, 0.4455, 0.2934], ["Nb", 0.8099, 0.676, 0.9306], ["O", 0.3801, 0.1823, 0.7344], ["Nb", 0.9221, 0.9731, 0.2682], ["O", 0.8695, 0.0858, 0.3663], ["N", 0.9029, 0.6711, 0.7992], ["O", 0.0617, 0.0407, 0.2949], ["O", 0.2916, 0.0219, 0.3808], ["O", 0.3386, 0.0114, 0.9069], ["O", 0.3508, 0.21, 0.249], ["Nb", 0.9998, 0.1785, 0.3889], ["N", 0.2063, 0.5245, 0.4276], ["N", 0.1614, 0.1903, 0.8962], ["O", 0.0898, 0.6494, 0.0261], ["Nb", 0.1421, 0.3442, 0.8816], ["O", 0.9083, 0.9053, 0.746], ["Ba", 0.3493, 0.327, 0.4411], ["Ba", 0.4267, 0.1316, 0.0578], ["O", 0.8808, 0.0156, 0.1418], ["Nb", 0.4573, 0.0113, 0.3823], ["O", 0.7359, 0.0681, 0.847], ["O", 0.8945, 0.5021, 0.9373], ["O", 0.8311, 0.7383, 0.5831], ["O", 0.4899, 0.7679, 0.1131], ["N", 0.4763, 0.3107, 0.9198], ["O", 0.8703, 0.6644, 0.0753], ["O", 0.7879, 0.9768, 0.5643], ["Ba", 0.4721, 0.7143, 0.8598], ["N", 0.7148, 0.3848, 0.8575], ["O", 0.283, 0.3922, 0.824], ["Nb", 0.2358, 0.1137, 0.2735], ["Ba", 0.5895, 0.062, 0.6511], ["O", 0.6177, 0.8487, 0.5652], ["O", 0.202, 0.7638, 0.3403], ["O", 0.2017, 0.0078, 0.7173], ["Nb", 0.132, 0.7293, 0.8783], ["Nb", 0.6443, 0.5436, 0.3667], ["O", 0.5785, 0.2821, 0.6948], ["Nb", 0.4935, 0.7518, 0.4945], ["O", 0.7825, 0.8341, 0.9386], ["N", 0.4944, 0.6689, 0.6301], ["Nb", 0.7122, 0.359, 0.7047], ["O", 0.6013, 0.9613, 0.319], ["O", 0.8524, 0.235, 0.9879], ["O", 0.0111, 0.5378, 0.2134], ["O", 0.9601, 0.1291, 0.7391], ["Nb", 0.4213, 0.3372, 0.7761], ["Nb", 0.7528, 0.8268, 0.4998], ["O", 0.0843, 0.4036, 0.02], ["O", 0.6532, 0.382, 0.0602], ["N", 0.6071, 0.9936, 0.0584], ["O", 0.8614, 0.4302, 0.1346], ["O", 0.6513, 0.6957, 0.4323], ["Nb", 0.0656, 0.5066, 0.4999], ["O", 0.2708, 0.7423, 0.9086], ["O", 0.5869, 0.5412, 0.2298], ["O", 0.9679, 0.817, 0.2139], ["Nb", 0.9716, 0.7767, 0.6673], ["Nb", 0.5244, 0.5151, 0.6322], ["N", 0.0325, 0.3509, 0.781], ["O", 0.2269, 0.0506, 0.1388], ["O", 0.5743, 0.9044, 0.8242], ["O", 0.4838, 0.5461, 0.0346], ["O", 0.798, 0.6141, 0.2941], ["Nb", 0.9249, 0.0134, 0.6209], ["N", 0.9432, 0.3096, 0.3276], ["Nb", 0.8295, 0.7399, 0.2139], ["Ba", 0.9602, 0.0445, 0.9322], ["O", 0.3359, 0.7077, 0.5054], ["Nb", 0.9788, 0.5281, 0.7567], ["N", 0.0049, 0.8929, 0.557], ["Nb", 0.0003, 0.5296, 0.0659], ["O", 0.1518, 0.2235, 0.3612], ["O", 0.7392, 0.4239, 0.3623], ["O", 0.4826, 0.1439, 0.4513], ["Nb", 0.5696, 0.9036, 0.1766], ["O", 0.4059, 0.4069, 0.6273], ["O", 0.6771, 0.4837, 0.6127], ["Nb", 0.5699, 0.4332, 0.9367], ["O", 0.8163, 0.8543, 0.3506], ["O", 0.7963, 0.233, 0.6534], ["O", 0.0563, 0.3621, 0.5568], ["N", 0.0275, 0.6051, 0.6235], ["O", 0.11, 0.7809, 0.7294], ["O", 0.8748, 0.4232, 0.685], ["N", 0.4428, 0.906, 0.495], ["Ba", 0.2228, 0.8901, 0.5433], ["O", 0.4597, 0.6936, 0.338], ["O", 0.5282, 0.4925, 0.4555], ["Nb", 0.4714, 0.6228, 0.1692], ["O", 0.6779, 0.6146, 0.9212], ["O", 0.6999, 0.7961, 0.1756], ["N", 0.5182, 0.488, 0.791], ["Nb", 0.6761, 0.9507, 0.9155], ["O", 0.9494, 0.5272, 0.4157], ["O", 0.0727, 0.8521, 0.9492], ["Nb", 0.9542, 0.271, 0.6642], ["O", 0.4323, 0.9674, 0.218]]}, "run_times": ["r²SCAN and HSE06 on the channel's crystal in our DFT code (8 atoms): 8 s on 16 vCPUs (Intel Xeon).", "melt, quench and vibrations of the glass with PET-MAD, 6 runs (105 atoms): 2,653 to 2,904 s each on 4 vCPUs (AMD EPYC).", "r²SCAN relaxation of the glass in our DFT code, 6 runs (105 atoms): 193 to 1,558 s each on 16 vCPUs (AMD EPYC, Intel Xeon).", "levels of the glass in our DFT code, once with HSE06 and twice with dielectric-dependent PBE0, 6 runs (105 atoms): 345 to 548 s each on 16 vCPUs (AMD EPYC, Intel Xeon).", "melt and quench of the insulator on the channel with PET-MAD, 10 runs (269 atoms): 1,257 to 3,657 s each on 16 vCPUs (AMD EPYC).", "r²SCAN relaxation of the stack in our DFT code, 10 runs (365 atoms): 200 to 943 s each on 16 vCPUs (AMD EPYC, Intel Xeon)."]}